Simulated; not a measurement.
{"formula": "LaTaIr", "space_group": "P4/nmm", "property": "relaxed structure and formation energy", "method": {"name": "r²SCAN", "program": "our DFT code", "known_error": "On alloys and other crystals with few anions or none in our tests, it missed measured formation enthalpies by 0.05 eV per atom and volumes by 1.5% on average. Its competing phases and elements may have used any of our builds. Put on one zero, their energies agreed within 0.13 meV per atom in nine of ten, but about one magnetic run in fifty ended in another state."}, "notes": ["A learned potential took the relaxation's first steps, and DFT finished it. No distortion of lower symmetry was looked for, except any that an order of spins or orbitals brings, so the crystal may be unstable against one.", "The values with spin–orbit coupling rest on a further run, with no atom moved. All the others leave it out. In our tests on six compounds, our DFT code and VASP differed by 0.01 eV per atom on average in the coupling's effect on the formation energy.", "The hull is built from a list of measured and predicted phases of these elements, in the same method. Most of those were relaxed by a learned potential and then loosely by DFT, which in a few left the potential's cell as it was.", "In our tests the cohesive energies of 22 transition metals missed by 0.4 eV per atom on average, and a compound carries its elements' errors in proportion.", "The states at the Fermi level are averaged over about 0.1 eV.", "The formation energy is relative to double hcp La, bcc Ta and fcc Ir.", "Our list of phases has no other structure of this formula, so none was compared."], "values": {"formation_energy_eV_per_atom": -0.587, "energy_above_hull_meV_per_atom": 67, "cohesive_energy_eV_per_atom": 6.92, "band_gap_eV": 0.0, "states_at_fermi_level_per_eV_per_atom": 0.71, "unenhanced_sommerfeld_coefficient_mJ_per_K2_per_mol_of_atoms": 1.67, "density_g_per_cm3": 11.93, "volume_Å3_per_atom": 23.76, "magnetic_order": "none", "formation_energy_with_spin_orbit_eV_per_atom": -0.598, "band_gap_with_spin_orbit_eV": 0.0, "states_at_fermi_level_with_spin_orbit_per_eV_per_atom": 0.72, "dimensions_of_bonding": 3, "is_polar": false, "nearest_neighbours_Å": {"Ta–Ir": 2.59, "La–Ir": 3.07}, "neighbours": {"La": "5 Ir (1 at 3.07 and 4 at 3.49 Å), 4 Ta at 3.43 Å and 4 La at 3.66 Å", "Ta": "4 Ir at 2.59 Å, 4 Ta at 3.22 Å and 4 La at 3.43 Å [distorted cuboctahedron]", "Ir": "4 Ta at 2.59 Å and 5 La (1 at 3.07 and 4 at 3.49 Å)"}, "lowest_mixture_of_other_formulas": [{"formula": "Ta3Ir", "space_group": "Pm-3n", "share_of_atoms": 0.444, "formation_energy_eV_per_atom": -0.542, "structure_is_by_analogy": true}, {"formula": "La5Ir3", "space_group": "P4/ncc", "share_of_atoms": 0.296, "formation_energy_eV_per_atom": -0.729, "structure_is_from": "the Materials Project"}, {"formula": "La4Ir3", "space_group": "I-43d", "share_of_atoms": 0.259, "formation_energy_eV_per_atom": -0.76, "structure_is_by_analogy": true}], "energy_above_that_mixture_meV_per_atom": 67}, "structure": {"origin_choice": 2, "cell": {"a": 4.559, "c": 6.858}, "sites": [["La", "2c", 0.25, 0.25, 0.3734], ["Ta", "2a", 0.75, 0.25, 0], ["Ir", "2c", 0.25, 0.25, 0.8209]], "relaxed_in": "r²SCAN", "before_relaxation": {"source": "a calculated one from the Alexandria database", "space_group": "P4/nmm", "origin_choice": 2, "cell": {"a": 4.572, "c": 6.868}, "sites": [["La", "2c", 0.25, 0.25, 0.3729], ["Ta", "2a", 0.75, 0.25, 0], ["Ir", "2c", 0.25, 0.25, 0.8189]]}}, "notes_on_the_results": {"notes": ["No lower state came from starting with parallel or opposed spins."]}, "run_times": {"relaxation_and_ground_state": ["The learned potential PET-MAD, first guess at the structure, which DFT may not use (6 atoms): 17 s on 4 vCPUs (AMD EPYC).", "Our DFT code, r²SCAN single point, 17 runs: from 8 s (6 atoms, 216 k-points, light settings) to 64 s (12 atoms, 128 k-points, spin-polarised, light settings) on 4 vCPUs (Intel Xeon), summing to 7.1 min.", "Our DFT code, r²SCAN relaxation (6 atoms, 256 k-points, 5 steps): 20 s on 4 vCPUs (Intel Xeon).", "Our DFT code, r²SCAN relaxation (6 atoms, 640 k-points, 5 steps): 17 s on 16 vCPUs (Intel Xeon).", "Our DFT code, r²SCAN single point with band energies (6 atoms, 288 k-points, bands at 157 k-points): 12 s on 4 vCPUs (Intel Xeon).", "Our DFT code, r²SCAN single point with density of states (6 atoms, 245 k-points, 1,960-point k-mesh for the density of states): 13 s on 4 vCPUs (Intel Xeon).", "Our DFT code, r²SCAN+SOC single point with density of states (6 atoms, 245 k-points, 1,960-point k-mesh for the density of states): 52 s on 16 vCPUs (Intel Xeon).", "Together these used 51 vCPU-minutes."]}}